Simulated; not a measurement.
{"formula": "GaAs", "space_group": "F-43m", "property": "surface energy and band edges", "of": {"face": "(1 0 0)", "termination": "half a plane of Ga, with As at 1.42 Å beneath it as cut"}, "method": {"name": "r²SCAN on a slab, with HSE06 for the band edges that are marked so", "program": "dft", "known_error": "In our tests on ten faces, ionisation energies were on average 0.4 eV off in HSE06 and 0.8 in r²SCAN, and up to 1.1 and 1.7 too low (MgO), and seven faces' affinities 0.3 and 0.4 eV off on average, and up to 0.9 and 1.2; the surface energy is untested."}, "notes": ["The cut leaves half of one plane on each side, and a face that ends in a whole plane can have very different values. The measurements needn't be of this ending.", "The cut breaks 12.5 Ga–As (2.45 Å) bonds per nm², for the two new faces together.", "The slab is bare and stoichiometric. A learned potential (PET-OMat) chose its cut and starting positions, from which r²SCAN relaxed it, with its middle held. A reconstruction may have been missed."], "caution": "Some of these results are doubtful; see the notes after them.", "structure": {"cell": {"a": 5.666}, "sites": [["Ga", "4a", 0, 0, 0], ["As", "4c", 0.25, 0.25, 0.25]], "relaxed_in": "r²SCAN", "starting_structure": "a measured one from the Crystallography Open Database", "slab": {"atoms": 32, "thickness_A": 22.7, "surface_cell": {"a": 5.67, "b": 5.67, "gamma": 90.0}}}, "values": {"surface_energy_J_per_m2": 0.97, "ionisation_energy_eV": 4.8, "electron_affinity_eV": 3.84, "ionisation_energy_hse06_eV": 4.96, "electron_affinity_hse06_eV": 3.6, "gap_at_face_eV": 0.96, "tensile_surface_stress_averaged_over_directions_N_per_m": 0.1, "outer_atoms_move_out_from_slab_middle_A": {"Ga": -1.14}}, "measured": ["The measured ionisation energy is 5.47 eV, on the (110) face, from the photoelectric threshold, on a crystal cleaved in vacuum (quoted by Wojas and Seroczyńska-Wojas, Annales Universitatis Mariae Curie-Skłodowska, Sectio AAA, 1989).", "A measured value depends on the face, and on how clean and flat the surface was.", "Measured: electron affinity 4 eV (single crystal, (100) face, photoemission yield spectroscopy).", "Measured: ionisation energy 5.4 eV (single crystal, (100) face, 298 K, photoemission yield spectroscopy).", "Measured on GaAs (F-43m): surface energy 0.76 J/m² (single crystal, (110) face, double cantilever beam).", "Measured on GaAs (zinc-blende, F-43m): surface energy 0.86 J/m² ((110) face)."], "ground_state": {"method": "r²SCAN", "program": "dft", "energy_above_hull_meV_per_atom": 0, "magnetic_order": "none"}, "notes_on_the_results": {"notes": ["Relaxing moves Ga atoms by up to 1.1 Å, so the values are of a face that has rearranged, and may no longer end as it was cut.", "The remaining notes are on the crystal's structure and ground state.", "At its size, the gap in r²SCAN is typically 20 to 40% too narrow, by our tests, and can be under half the real one."]}, "run_times": {"this_property": ["The learned potential PET-OMat, screening and relaxations of candidate slabs, 4 runs (at most 128 atoms): from 18 s (1 face) to 70 s (7 faces) on 16 vCPUs, summing to 2.9 min.", "r²SCAN relaxation in a fixed cell, 4 runs (cell with vacuum): from 39 s (16 atoms, 24 k-points, 3 steps) to 83 s (22 atoms, 24 k-points, 4 steps) on 16 vCPUs, summing to 4.3 min.", "r²SCAN single point, 11 runs: from 11 s (2 atoms, 595 k-points) to 2.6 min (32 atoms, 25 k-points, cell with vacuum) on 4 vCPUs (AMD EPYC), summing to 9.5 min.", "r²SCAN single point, 9 runs: from 19 s (2 atoms, 4,900 k-points) to 20 min (64 atoms, 56 k-points, cell with vacuum) on 16 vCPUs, summing to 49 min.", "r²SCAN single point with band energies, 2 runs (cell with vacuum): 67 s (22 atoms, 35 k-points, bands at 33 k-points) and 1.7 min (32 atoms, 25 k-points, bands at 17 k-points) on 16 vCPUs (AMD EPYC).", "r²SCAN single point with band energies (2 atoms, 7×7×7 k-mesh, bands at 1 k-point): 1 s on 4 vCPUs (AMD EPYC).", "HSE06 single point with band energies (2 atoms, 7×7×7 k-mesh, bands at 1 k-point): 28 s on 16 vCPUs (Intel Xeon).", "HSE06 single point, 2 runs (cell with vacuum): 2.0 min (16 atoms, 12 k-points) and 3.5 min (24 atoms, 9 k-points) on 16 vCPUs (AMD EPYC).", "Together these used 18 vCPU-hours.", "These runs were for 5 cuts of its faces together."]}}